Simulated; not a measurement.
{"formula": "GaS", "space_group": "P6_3/mmc", "property": "sound speeds, the Debye temperature, and rough estimates of the thermal conductivity", "method": {"name": "Christoffel's equation for sound, starting from the crystal as relaxed in BLYP", "program": "dft", "in_general": "The elastic constants, from strained cells in the ground state's own method, give the speeds and the Debye temperature. Cahill's model gives the conductivity of a glass, and Slack's formula a rough one for the crystal, with no scattering calculated and the anharmonicity guessed from Poisson's ratio. In our test on 51 measured crystals, with r²SCAN's elastic constants, Slack's was typically off by a factor of 2.6, either way. The ground state's own program gives the stresses. Our own scripts fit the elastic constants to them, and apply the published formulas."}, "caution": "Some of these results are doubtful; see the notes after them.", "values": {"longitudinal_sound_speed_of_a_polycrystal_in_km/s": null, "shear_sound_speed_of_a_polycrystal_in_km/s": null, "Debye_mean_of_the_sound_speeds_in_km/s": null, "highest_sound_speed_in_any_direction_in_km/s": null, "lowest_sound_speed_in_any_direction_in_km/s": null, "acoustic_impedance_of_a_polycrystal_in_MRayl": null, "Debye_temperature_from_the_elastic_constants_in_K": null, "least_lattice_thermal_conductivity_at_300_K_by_Cahill's_model_in_W/(m_K)": null, "lattice_thermal_conductivity_at_300_K_by_Slack's_formula_in_W/(m_K)": null}, "structure": {"cell": {"a": 3.721, "c": 25.273}, "sites": [["Ga", "4f", "1/3", "2/3", 0.2004], ["S", "4f", "1/3", "2/3", 0.6582]], "relaxed_in": "BLYP", "starting_structure": "a measured one from the Crystallography Open Database"}, "notes_on_the_results": {"notes": ["Sound, from the elastic constants by the DFT code's BLYP: there are no speeds to give.", "Elastic constants in GPa (atoms relaxed under strains of about 1%, x along a and y in the plane of a and b): C₁₁ = 58.5, C₁₂ = 12.9, C₁₃ = 0.0, C₃₃ = 0.1, C₄₄ = 0.0.", "No moduli are given, since the strain ε₃ costs too little to tell whether the crystal is mechanically stable."], "on_the_method": {"caveats": ["Its layers, chains or molecules are all but unbound in this functional, so its volume probably depends on where the relaxation stopped."]}}, "run_times": {"this_calculation": ["BLYP relaxation in a fixed cell for the elastic constants, 3 runs (8 atoms, 128 k-points): from 6 s (1 step) to 12 s (3 steps) on 4 vCPUs (Intel Xeon), summing to 30 s.", "BLYP relaxation in a fixed cell for the elastic constants, 2 runs (8 atoms, 128 k-points): 11 s (5 steps) and 61 s (4 steps) on 16 vCPUs (Intel Xeon).", "Together these used 21 vCPU-minutes."]}}